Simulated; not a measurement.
{"formula": "LiBr", "space_group": "Fm-3m", "property": "the elastic constants, and the bulk, shear and Young's moduli", "method": {"name": "small strains, starting from the crystal as relaxed in BLYP", "program": "our DFT code", "run_in": "BLYP", "as_run": ["Our DFT code strained the relaxed crystal, in BLYP."], "in_general": "The cell is strained slightly along each independent direction, its atoms are relaxed, and the elastic constants are read from the stresses, in the ground state's own method and magnetic order. The moduli are Hill's means for a dense polycrystal at 0 K. They say how a perfect crystal gives at first, and nothing of when it yields or breaks. Our DFT code, VASP or ABINIT gives the forces and stresses, and our own scripts fit the constants to them. Outside our DFT code they also relax the atoms, and they correct VASP's stress for its cutoff."}, "notes": ["Our DFT code strained the relaxed crystal, in BLYP."], "values": {"bulk_modulus_in_GPa": 23, "shear_modulus_in_GPa": 12, "Young's_modulus_in_GPa": 31}, "structure": {"cell": {"a": 5.62}, "sites": [["Li", "4a", 0, 0, 0], ["Br", "4b", 0.5, 0.5, 0.5]], "relaxed_in": "BLYP", "starting_structure": "a measured one from the Crystallography Open Database"}, "notes_on_the_results": {"notes": ["Elastic constants in GPa (atoms relaxed under strains of about 1%): C₁₁ = 31.3, C₁₂ = 18.5, C₄₄ = 18.5.", "A polycrystal, by Hill's mean: bulk modulus 22.8 GPa, shear modulus 12.1 GPa, Young's modulus 30.9 GPa, Poisson's ratio 0.27."]}, "run_times": {"this_calculation": ["Our DFT code, BLYP relaxation in a fixed cell for the elastic constants, 2 runs (2 atoms, 432 k-points, 1 step): 1 to 2 s each on 4 vCPUs (Intel Xeon)."]}}